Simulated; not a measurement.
{"formula": "LaNi2Al3", "space_group": "Cmcm", "property": "dilute substitutional solute", "of": {"solute": "Cu"}, "method": {"name": "r²SCAN supercell, relaxed in a fixed cell and corrected for its strain", "program": "dft", "known_error": "In pure non-magnetic metals, plain r²SCAN missed 22 measured heats of solution by 0.13 eV on average and up to 0.5, 32 changes of volume by 0.6 Å³ and up to 3.8, with transition metals' the worst, and 18 bindings with a vacancy by 0.07 eV and up to 0.2, and all three heats at saturation were 0.3 to 0.7 eV too high; no compound was checked."}, "notes": ["One atom of Cu took the place of one of Ni or Al or La in a supercell of 48 atoms that repeats every 9.3 Å, and the atoms were relaxed in the fixed cell. Each of four unlike sites was calculated.", "An element's sites are numbered in the order in which the structure lists them."], "caution": "Some of these results are doubtful; see the notes after them.", "structure": {"cell": {"a": 10.213, "b": 7.765, "c": 5.098}, "sites": [["La", "4c", 0, 0.1499, 0.25], ["Ni", "8e", 0.3014, 0, 0], ["Al", "4c", 0, 0.5623, 0.25], ["Al", "8g", 0.1993, 0.7772, 0.25]], "relaxed_in": "r²SCAN", "starting_structure": "a measured one from the Crystallography Open Database"}, "values": {"replaces": "Ni", "heat_of_solution_from_its_element_eV": -0.22, "chemical_potential_of_the_replaced_atom_for_that_heat_from_its_element_eV": -0.86, "heat_of_solution_at_saturation_eV": 0.13, "change_of_volume_Å3_per_solute_atom": 2.5}, "ground_state": {"method": "r²SCAN", "program": "dft", "energy_above_hull_meV_per_atom": 0, "magnetic_order": "none"}, "notes_on_the_results": {"notes": ["Its heat of solution on Ni is −0.22 eV, counted from fcc Cu (space group Fm-3m), so dissolving it gives off heat. That is for the growth of the host that favours the solute most, with a chemical potential, counted from the element at 0 K, of −0.86 eV for Ni, in equilibrium with solid LaNi₂Al₅ from the Materials Project and solid LaAl₂ from the Materials Project. The heat would be 0.05 eV on Al1, 0.27 eV on Al2 and 2.32 eV on La, in the growth that favours each. So those differences needn't be site preferences. The Cu prefers the site of Ni to that of Al1 by 0.66 eV where the host is grown poorest in Ni, the site of Al1 to that of Ni by 0.19 eV where it is poorest in Al, and the site of Ni to that of Al1 by 0.57 eV where it is poorest in La. At saturation the heat on Ni is 0.13 eV, with chemical potentials, counted from the elements at 0 K, of −0.17 eV for Cu and −0.68 eV for Ni, in equilibrium with solid LaCu₂Al₃ (structure by analogy). That heat depends on how stable solid LaCu₂Al₃ really is, for which only a predicted structure was used. The higher the heat at saturation, the less dissolves.", "With the Cu on Ni, relaxing moves the nearest atoms: 6 Al by 0.04 Å outwards; 2 Ni by 0.02 Å inwards. The Cu ends 0.04 Å off the site, and as nearest neighbours has 6 Al at 2.42 to 2.55 Å and 2 Ni at 2.53 Å. By the cell's stress and the host's bulk modulus, each atom of Cu would swell the crystal by 2.5 Å³, or 15% of a mean atom's volume. The Cu has next to no moment.", "On Al1 the Cu would change the volume by −3.8 Å³, and has 4 Al at 2.49 to 2.66 Å and 4 Ni at 2.52 Å. On Al2 it would change the volume by −2.7 Å³, and has 4 Ni at 2.43 to 2.53 Å and 3 Al at 2.50 to 2.72 Å. On La it would change the volume by −4.3 Å³, ends 1.16 Å off the site, and has 4 Al at 2.40 to 2.60 Å and 2 Ni at 2.83 Å.", "No site between the atoms was calculated. Each cell was relaxed again after the Cu had been pushed 0.3 Å off its place, so that no symmetry could hold it. That lowered the cell's energy by 0.09 eV for the lone Cu on La, and the results above are for that form. A lower form may still have been missed. Zero-point motion and the entropy of vibrations are left out.", "The remaining notes are on the crystal's structure and ground state.", "Learned potentials relaxed some other structures of this formula and put them higher, and DFT didn't calculate them, so one may still be lower."]}, "run_times": {"this_property": ["Choice of a supercell: 2 s on 16 vCPUs (Intel Xeon).", "r²SCAN single point (12 atoms, 768 k-points): 36 s on 4 vCPUs (Intel Xeon 6975P-C).", "r²SCAN single point, 12 runs: from 12 s (12 atoms, 768 k-points) to 3.5 min (48 atoms, 192 k-points) on 16 vCPUs (AMD EPYC), summing to 14 min.", "r²SCAN relaxation in a fixed cell, 13 runs (48 atoms, 3×3×3 k-mesh): from 24 s (4 steps) to 89 s (8 steps) on 16 vCPUs (AMD EPYC), summing to 9.5 min.", "Together these used 6.4 vCPU-hours.", "Its runs, timed or not, include those on the perfect crystal, but not any shared ones behind its elements' energies and its competing phases."]}}